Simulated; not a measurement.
{"formula": "WMoSeS3", "space_group": "P3m1", "property": "spin–orbit splittings at the band edges", "method": {"name": "r²SCAN with spin–orbit coupling", "program": "dft", "known_error": "In our tests on 11 semiconductors with no atom heavier than tellurium, r²SCAN's split-off energies were typically 5% under the measured ones (in Carrier and Wei, arXiv:cond-mat/0403409), while its gaps are usually too narrow, and its spin splittings have had only one test against measurement (Sakano et al., arXiv:1205.3005)."}, "notes": ["The bands, and so the gap, were made self-consistent with spin–orbit coupling, with no atom moved.", "Coordinates of k are in the reciprocal axes of the conventional cell.", "The remaining notes are on the crystal's structure and ground state.", "With spin–orbit coupling a gap in r²SCAN+rVV10 is usually too narrow, so it needn't be nearer the real one than the gap without."], "caution": "The crystal's structure or ground state is in some doubt; see the notes after the results.", "values": {"r²SCAN_gap_without_the_coupling_eV": 0.78, "r²SCAN_gap_with_the_coupling_eV": 0.56, "valence_top_at": "near k = (0.33, 0.33, 0.11)", "conduction_bottom_at": "near k = (0.33, 0.33, 0.11)", "valence_spin_splitting_meV": 420, "conduction_spin_splitting_meV": 3}, "structure": {"cell": {"a": 3.203, "c": 25.254}, "sites": [["W", "1a", 0, 0, 0], ["W", "1b", "1/3", "2/3", 0.2549], ["Mo", "1a", 0, 0, 0.5091], ["Mo", "1b", "1/3", "2/3", 0.7543], ["Se", "1a", 0, 0, 0.1876], ["Se", "1a", 0, 0, 0.3223], ["S", "1a", 0, 0, 0.693], ["S", "1a", 0, 0, 0.8155], ["S", "1b", "1/3", "2/3", 0.0614], ["S", "1b", "1/3", "2/3", 0.4478], ["S", "1b", "1/3", "2/3", 0.5703], ["S", "1b", "1/3", "2/3", 0.9386]], "relaxed_in": "r²SCAN+rVV10", "starting_structure": "a calculated one from the Alexandria database"}, "ground_state": {"method": "r²SCAN+rVV10", "program": "dft", "energy_above_hull_meV_per_atom": 26, "magnetic_order": "none"}, "notes_on_the_results": {"notes": ["Without the coupling, neither edge is a threefold level that lies clear of the other bands, so no split-off energy is given.", "Spins at the valence edge: the band's two branches lie 423 meV apart, with their spins along [0 0 1]. The edge is a valley away from the k-points at which time reversal makes them meet, so it has no linear coefficient.", "Spins at the conduction edge: the band's two branches lie 3.0 meV apart. The edge is a valley away from the k-points at which time reversal makes them meet, so it has no linear coefficient.", "The remaining notes are on the crystal's structure and ground state.", "The crystal's relaxation moved far from the starting structure.", "At its size, the gap in r²SCAN+rVV10 is typically 20 to 40% too narrow, by our tests, and can be under half the real one."]}, "run_times": {"this_property": ["r²SCAN single point, 2 runs (12 atoms): 8 s (49 k-points) and 14 s (225 k-points) on 4 vCPUs (AMD EPYC).", "r²SCAN single point with band energies (12 atoms, 144 k-points, bands at 122 k-points): 20 s on 16 vCPUs (AMD EPYC).", "r²SCAN single point with band energies (12 atoms, 144 k-points, bands at 17 k-points): 18 s on 4 vCPUs (AMD EPYC).", "r²SCAN+SOC single point with band energies (12 atoms, 144 k-points, with a search for the band edges over many further k-points): 45 s on 16 vCPUs (AMD EPYC).", "Together these used 20 vCPU-minutes."]}}